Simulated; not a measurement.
{"formula": "SrSO4", "space_group": "Pnma", "property": "the electronic and static permittivities, Born charges and optical vibrations at Γ", "method": {"name": "a repeat of the dielectric response, starting from the crystal as relaxed in r²SCAN", "program": "VASP 6.6.1", "run_in": "r²SCAN", "the_first_calculation_was_run_in": "r²SCAN", "as_run": ["VASP calculated the response to a field from finite fields, and the vibrations at Γ from displacements in r²SCAN, for the crystal as our DFT code relaxed it."], "by_quantity": ["birefringence: r²SCAN, of the electrons alone, at long wavelengths; in size", "refractive index: r²SCAN, of the electrons alone, at long wavelengths"], "the_first_calculation_in_general": "Perturbation theory gives the electronic permittivity and, except in most magnets, the Born charges. Where it can't take the ground state's functional, another stands in. Harmonic vibrations give the ions' part. Against measurements, r²SCAN's electronic permittivity was typically 5% off (HSE06's 2%), at worst 31% high or 66% low, and the top frequency 3%. Across 120 crystals, r²SCAN's static permittivity was typically 4% off below 20, and 21% above. Our DFT code gives the electrons' response and force constants. A repeat uses VASP. Our own scripts take slopes where runs give only forces or Berry phases, impose symmetry and sum rules, find the modes, and apply Gonze and Lee's formulas.", "caveats": ["VASP's response to a field is on a fixed k-mesh, and unlike our DFT code's has no test of its own error."]}, "notes": ["VASP calculated the response to a field from finite fields, and the vibrations at Γ from displacements in r²SCAN, for the crystal as our DFT code relaxed it.", "VASP's response to a field is on a fixed k-mesh, and unlike our DFT code's has no test of its own error. We set its finite fields up to 2.5 times as strong as those from which VASP warns of tunnelling."], "values": {"electronic_permittivity": 2.68, "static_permittivity": 15.5, "refractive_index": 1.637, "birefringence": 0.012, "lowest_optical_vibration_at_Γ_in_cm⁻¹": 22, "highest_vibration_at_Γ_without_the_longitudinal_shift_in_cm⁻¹": 1230, "highest_vibration_at_Γ_with_the_longitudinal_shift_in_cm⁻¹": 1249}, "structure": {"cell": {"a": 8.361, "b": 5.353, "c": 6.884}, "sites": [["Sr", "4c", 0.1838, 0.25, 0.1572], ["S", "4c", 0.0629, 0.25, 0.6842], ["O", "4c", 0.1952, 0.25, 0.5421], ["O", "4c", 0.4057, 0.25, 0.9095], ["O", "8d", 0.0781, 0.0249, 0.8104]], "relaxed_in": "r²SCAN", "starting_structure": "a measured one from the Crystallography Open Database"}, "notes_on_the_results": {"notes": ["Electronic permittivity ε∞, with the ions held: 2.70 along a, 2.67 along b and 2.67 along c, with a mean of 2.68. Well below the gap and above the vibrations, the mean gives a refractive index of 1.637, and the birefringence is 0.012.", "Born charges in e, as means over directions: Sr +2.61 (principal values +2.42, +2.53 and +2.89), S +3.48, O1 −1.49 (principal values −2.18, −1.18 and −1.11), O2 −1.49 (principal values −2.43, −1.04 and −0.99), O3 −1.56 (principal values −2.25, −1.25 and −1.17).", "Static permittivity, with the ions free and the cell held: 7.87 along a, 29.8 along b and 8.84 along c, with a mean of 15.5. Of the 12.8 that the ions add to the mean, 8.16 comes from the vibration at 49 cm⁻¹ (kinetic energy 62% O and 31% Sr) and 1.31 from that at 121 cm⁻¹ (47% O, 41% Sr and 12% S). The polar vibrations' mean frequency, weighted by what each adds and taken over inverse squares, is 60 cm⁻¹.", "Optical vibrations at Γ, without the longitudinal shift, run from 22 to 1230 cm⁻¹, and number 69. The lowest one's kinetic energy is 66% Sr and 34% O, and the highest one's 55% O and 45% S. With the field that a long polar wave brings, the highest frequency in any direction is 1249 cm⁻¹."]}, "run_times": {"this_calculation": ["VASP, r²SCAN finite-field permittivity and Born charges with their ground state (24 atoms, 36 k-points): 22 min on 16 vCPUs (AMD EPYC).", "VASP, r²SCAN forces in one displaced cell for Γ phonons, 22 runs (24 atoms, 36 k-points): 98 s to 3.4 min each on 16 vCPUs, summing to 54 min.", "Together these used 20 vCPU-hours."]}}